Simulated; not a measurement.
{"series": "The resistivity of Re in place of an atom in conductors for wiring (those whose own defects typically add over 60 µΩ·cm per at.%)", "what_changes": "the conductor, and the site in a compound", "about": "These values are gathered from the members' own records, and the series may have further members that aren't given here. A pair of members is compared in the methods that have both. The methods disagree on it if two put it in opposite orders, each by more than any stated margin, and it's otherwise too close to tell if one is within that margin. Signs are counted likewise. A percentage is null where the mean size is within the margin. Agreement between methods doesn't show that they're right.", "quantities": [{"quantity": "the added resistivity in the dilute limit, in µΩ·cm per at.%, as a mean over directions", "methods_and_checks": ["The cold residual resistivity of a lone relaxed defect, by plane-wave PAW DFT, with no spin–orbit coupling. This method passed its lab check on elemental metals. The main method differed from the measured residual resistivities of 67 solutes and vacancies, in 12 elemental metals, by 30% on average, where our limit for passing is 35%. The 6 vacancies were off by a factor of 1.6 on average (5 too high), and the 12 solutes in cobalt by a factor of 1.6 on average (11 too low). The worst was a magnetic solute, too low by a factor of 4.9 in r²SCAN, but within a quarter in three other functionals. The main method differed from 6 less certain values, among them Ru's only two, by a factor of 2.3 on average. We found no measurement for Rh, Ir or a compound."], "members": [{"member": "CoSi: Re on the Co site", "note": "Its final runs have a smearing of 0.03 eV, in place of our usual 0.1, unless this note says otherwise. Defects add very much in this crystal, as they do in semimetals. The value is only the slope at vanishing concentration, with the pure, cold crystal's Fermi level. A whole at.% would shift and blur the bands, and may add far less, as it may at room temperature. The small cell's value is 20% lower, so the large one's may not have converged. It has a moment only in r²SCAN, and r²SCAN tends to overstate metals' moments.", "r²SCAN": 662.0, "PBEsol": 1030.0, "RPBE": 990.0}, {"member": "CoSi: Re on the Si site", "note": "Its final runs have a smearing of 0.03 eV, in place of our usual 0.1, unless this note says otherwise. Defects add very much in this crystal, as they do in semimetals. The value is only the slope at vanishing concentration, with the pure, cold crystal's Fermi level. A whole at.% would shift and blur the bands, and may add far less, as it may at room temperature. The small cell's value is 98% higher, so the large one's may not have converged. In r²SCAN, PBEsol, RPBE and LAK the program warns that the defect's disturbance fills the supercell.", "r²SCAN": 587.0, "PBEsol": 477.0, "RPBE": 455.0, "LAK": 718.0}, {"member": "MoSi2: Re on the Mo site", "note": "Defects add very much in this crystal, as they do in semimetals. The value is only the slope at vanishing concentration, with the pure, cold crystal's Fermi level. A whole at.% would shift and blur the bands, and may add far less, as it may at room temperature. The small cell's value is 48% higher, so the large one's may not have converged. In r²SCAN, PBEsol, RPBE and LAK the program warns that the defect's disturbance fills the supercell.", "r²SCAN": 19.4, "PBEsol": 14.5, "RPBE": 16.2, "LAK": 25.8}, {"member": "MoSi2: Re on the Si site", "r²SCAN": 112.0, "PBEsol": 90.4, "RPBE": 99.5}], "agreement": {"margin": 0.1, "PBEsol against r²SCAN": {"on_each_member's_sign": {"agree": 4, "disagree": 0}, "on_each_pair's_order": {"agree": 6, "disagree": 0}, "mean_difference": 57.9, "mean_absolute_difference_as_percent_of_the_mean_size": 36.5, "mean_absolute_difference_in_changes_between_members_as_percent_of_their_mean_size": 60.4}, "RPBE against r²SCAN": {"on_each_member's_sign": {"agree": 4, "disagree": 0}, "on_each_pair's_order": {"agree": 6, "disagree": 0}, "mean_difference": 45.1, "mean_absolute_difference_as_percent_of_the_mean_size": 34.5, "mean_absolute_difference_in_changes_between_members_as_percent_of_their_mean_size": 57.8}, "LAK against r²SCAN": {"on_each_member's_sign": {"agree": 2, "disagree": 0}, "on_each_pair's_order": {"agree": 1, "disagree": 0}, "mean_difference": 68.7, "mean_absolute_difference_as_percent_of_the_mean_size": 22.7, "mean_absolute_difference_in_changes_between_members_as_percent_of_their_mean_size": 22.0}}}]}